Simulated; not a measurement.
{"formula": "WSi2", "space_group": "I4/mmm", "property": "relaxed structure and ground state", "method": {"name": "PBE", "program": "dft", "in_general": "The crystal is relaxed with density functional theory in a plane-wave PAW code, using PBE, a GGA functional, with spin. DFT starts from a learned potential's guess (PET-MAD or PET-OMat) where that lies near the starting structure, and from the starting structure too where the guess goes far. A few collinear magnetic orders are tried wherever a moment survives, and the relaxation keeps the starting symmetry unless such an order lowers it. All this is at 0 K, for perfectly ordered crystals, without zero-point energy, spin–orbit coupling, a Hubbard U or long-range dispersion forces."}, "structure": {"cell": {"a": 3.229, "c": 7.866}, "sites": [["W", "2a", 0, 0, 0], ["Si", "4e", 0, 0, 0.3346]], "relaxed_in": "PBE", "starting_structure": "a measured one from the Crystallography Open Database", "before_relaxation": {"space_group": "I4/mmm", "cell": {"a": 3.214, "c": 7.83}, "sites": [["W", "2a", 0, 0, 0], ["Si", "4e", 0, 0, 0.3347]]}}, "values": {"volume_Å3_per_atom": 13.67, "density_g_per_cm3": 9.72, "formation_energy_eV_per_atom": -0.338, "band_gap_eV": 0.0, "magnetic_order": "none"}, "measured": ["Measured at an unlisted temperature: a = 3.214 Å and c = 7.830 Å (Materials Research Society Symposia Proceedings 646 N4.3.1, 2001; COD 1532195). The relaxed volume is 1.4% larger. In the measured cell, the relaxed fractional coordinates put every atom within 0.01 Å of its measured place."], "notes_on_the_results": {"notes": ["Relaxed WSi₂: space group I4/mmm, 3 atoms in the primitive cell, 13.67 Å³ per atom, 9.72 g/cm³", "Neighbours: W has 10 Si at 2.63 Å and 4 W at 3.23 Å. Si has 5 Si (1 at 2.60 and 4 at 2.64 Å) and 5 W at 2.63 Å.", "Formation energy: −0.338 eV per atom, from bcc W (space group Im-3m) and Si (space group Fd-3m).", "Magnetism: no moments. No lower state came from starting with parallel spins.", "Band gap (PBE): none, so it is a metal. Its electrons could fill whole bands, but these overlap the next by at least 1.29 eV. The density of states at the Fermi level, averaged over about 0.1 eV, is 0.08 per eV per atom."]}, "run_times": {"this_calculation": ["PBE single point, 4 runs (3 atoms): from 1 s (864 k-points, light settings) to 3 s (864 k-points, spin-polarised, light settings) on 4 vCPUs (AMD EPYC), summing to 9 s.", "PBE relaxation, 2 runs (3 atoms, 5 steps): 3 s (972 k-points) and 11 s (5,400 k-points) on 4 vCPUs (AMD EPYC).", "PBE single point with band energies (3 atoms, 1,125 k-points, bands at 399 k-points): 3 s on 4 vCPUs (AMD EPYC).", "Together these used 1.7 vCPU-minutes."]}}